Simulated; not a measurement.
{"formula": "ZnBe3Se4", "space_group": "P-43m", "property": "point defect", "of": {"defect": "interstitial Se"}, "method": {"name": "r²SCAN supercell at one k-point, searched from several starting structures in PBEsol, corrected for its size, and set against HSE06's band edges", "program": "VASP 6.6.1, with our DFT code for the band edges and the permittivity, and pydefect 0.10.1 for the correction", "known_error": "This sort of defect wasn't checked systematically, but donors' levels deeper than 0.1 eV were 0.4 eV from measured ones on average, and anion vacancies' 0.6 eV; formation energies were 0.5 eV off for Schottky and Frenkel pairs, nearly all in halides, and a like calculation of neutral oxygen vacancies was 0.8 eV off."}, "notes": ["Only its likeliest places were calculated, so a lower one may have been missed. Only the nearest neighbours are listed, so longer bonds may be left out. HSE06 often makes so wide a gap too narrow, by a few tenths of an eV or, in the widest, by over 2 eV, so levels may lie further from one edge or both than is given, and one just inside the true gap may be missed. The edges' error also passes into the formation energies of charged states, and of those with a shallow or localised carrier.", "The remaining notes are on the crystal's structure and ground state.", "The gap in r²SCAN is typically 20 to 30% too narrow, by our tests."], "caution": "Some of these results are doubtful; see the notes after them.", "structure": {"cell": {"a": 5.293}, "sites": [["Zn", "1a", 0, 0, 0], ["Be", "3c", 0, 0.5, 0.5], ["Se", "4e", 0.2618, 0.2618, 0.2618]], "relaxed_in": "r²SCAN", "starting_structure": "a calculated one, made by putting other elements into a structure from the Materials Project or the Crystallography Open Database and relaxing it with the learned potential PET-OMat"}, "values": {"host_band_gap_eV": 3.56, "stable_charges": [2, 0, -2], "further_charges_may_be_stable": true, "transition_levels": [{"charges": "+2/0", "above_valence_band_eV": 0.53, "below_conduction_band_eV": 3.03}, {"charges": "0/-2", "above_valence_band_eV": 3.1, "below_conduction_band_eV": 0.46}], "formation_energy_with_fermi_level_at_valence_band_top_eV": {"+2": 2.16, "+1": 2.74, "0": 3.21, "-2": 9.42}, "formation_energy_with_fermi_level_in_mid_gap_eV": 3.21, "growth_for_these_energies": {"favours_the_defect": "most", "chemical_potentials_from_elements_at_0_K_eV": {"Se": 0.0}, "in_equilibrium_with": ["the phases into which the crystal would decompose, in its place", "elemental Se"]}, "opposite_growth": {"chemical_potentials_from_elements_at_0_K_eV": {"Se": -1.7}, "in_equilibrium_with": ["the phases into which the crystal would decompose, in its place", "elemental Zn", "solid ZnSe from the Materials Project"], "adds_to_formation_energy_eV": 1.7}}, "ground_state": {"method": "r²SCAN", "program": "our DFT code", "energy_above_hull_meV_per_atom": 25, "magnetic_order": "none"}, "notes_on_the_results": {"notes": ["Charges from +2 to −2 were calculated, in a supercell of 64 atoms whose images lie 10.6 Å apart. There, at one mean-value k-point, away from Γ, VASP relaxed 16 defect structures with PBEsol, and then, with r²SCAN, the best at each charge that the defect held. A relaxation stops, often at its first step in the second functional, once it is predicted to gain under 4 meV more in the first or 8 meV in the second, and that gain is counted. One that runs out of steps may have up to 50 meV left. The size correction (after Kumagai and Oba) uses a static permittivity of 8.1.", "Aligned by the mean electrostatic potential, HSE06's valence-band top lies 0.34 eV below r²SCAN's, and its conduction-band bottom 0.06 eV above r²SCAN's, whose gap is 3.17 eV with the supercell's settings. Unless it is said below, a deep level stays put while those edges move, so its depth changes by that edge's shift.", "The level (+2/0) takes more than one electron at once, but there the charge +1 lies 0.05 eV higher, so near that a negative U isn't shown. The level (0/−2) takes more than one electron at once (negative U), and there the charge −1 lies 0.21 eV higher with its hole self-trapped (and its self-interaction taken out).", "At a charge of −2, it has 2 Be at 2.11 Å and 1 Zn at 2.34 Å, and 2 Se atoms have moved 0.7 to 0.8 Å away from it. At a charge of 0, it has 2 Be at 2.10 to 2.34 Å, 1 Se at 2.31 Å and 1 Zn at 2.62 Å, and one Se atom has moved 1.2 Å away from it. At a charge of +2, it has 1 Be at 2.10 Å and 2 Se at 2.36 Å, and one Be atom has moved 1.1 Å away from it.", "These energies put the crystal 25 meV per atom above its competing phases of other formulas, which is within the functional's error, so it is taken as level with them, which narrows the chemical potentials' range or fixes them.", "The following capture's numbers are only for information, and aren't settled, since one of its two states is never stable. At a charge of −1 the defect can capture an electron from the conduction-band bottom, which frees 0.66 eV. The atoms then move, by 6.5 amu^½ Å in mass-weighted distance, and give 0.71 eV to phonons, which is more than that, so it gives off no light. Of that relaxation, 0.05 eV is the correction for the cell's size, mostly for the ions' polarisation beyond it. The motion and its forces are only those within the cell. By the forces that set off that motion, the phonons' mean energy is 34 meV, and so the Huang–Rhys factor is 21. The two states' parabolas cross 0.00 eV up, which is the classical barrier to capture without light. Any error in HSE06's gap passes into these energies. This capture is at the level (−1/−2), 2.90 eV above the valence-band top and 0.66 eV below the conduction-band bottom. That isn't among the levels above, since the state at a charge of −1 misses being stable by 0.21 eV where it comes nearest. In that state the hole traps itself. It is shared by two Se, which close from 2.88 to 2.64 Å and hold 29% and 26% of its orbital.", "With the Fermi level at the valence-band top, the formation energy is 6.52 eV at a charge of −1. By these runs that charge is never stable."]}, "run_times": {"this_property": ["Our DFT code, r²SCAN single point (8 atoms, 54 k-points): 6 s on 4 vCPUs (AMD EPYC).", "Our DFT code, HSE06 single point (8 atoms, 32 k-points): 10 s on 16 vCPUs (AMD EPYC).", "Our DFT code, r²SCAN single point with band energies (8 atoms, 128 k-points, bands at 4 k-points): 9 s on 4 vCPUs (AMD EPYC).", "Our DFT code, r²SCAN DFPT Γ-point phonons, permittivity and Born charges with their ground state (8 atoms, 54 k-points, further k-points of its own for the field's response): 44 s on 4 vCPUs (AMD EPYC).", "pydefect, finite-size charge corrections, 22 runs: 2 to 5 s each on 4 vCPUs (AMD EPYC), summing to 73 s.", "Its runs, timed or not, include those on the perfect crystal, and any on an element, but not those behind its hull of competing phases."]}}